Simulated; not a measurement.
{"formula": "BaIr2Al2", "space_group": "P4/nmm", "property": "relaxed structure and formation energy", "method": {"name": "r²SCAN", "program": "our DFT code", "known_error": "On alloys and other crystals with few anions or none in our tests, it missed measured formation enthalpies by 0.05 eV per atom and volumes by 1.5% on average. Its competing phases and elements may have used any of our builds. Put on one zero, their energies agreed within 0.13 meV per atom in nine of ten, but about one magnetic run in fifty ended in another state."}, "notes": ["A learned potential took the relaxation's first steps, and DFT finished it. No distortion of lower symmetry was looked for, except any that an order of spins or orbitals brings, so the crystal may be unstable against one.", "The values with spin–orbit coupling rest on a further run, with no atom moved. All the others leave it out. In our tests on six compounds, our DFT code and VASP differed by 0.01 eV per atom on average in the coupling's effect on the formation energy.", "The hull is built from a list of measured and predicted phases of these elements, in the same method. Most of those were relaxed by a learned potential and then loosely by DFT, which in a few left the potential's cell as it was.", "In our tests the cohesive energies of 22 transition metals missed by 0.4 eV per atom on average, and a compound carries its elements' errors in proportion.", "The states at the Fermi level are averaged over about 0.1 eV.", "A label such as Ir1 counts that element's sites, in the structure's order.", "The formation energy is relative to bcc Ba, fcc Ir and fcc Al.", "Our list of phases has no other structure of this formula, so none was compared."], "structure": {"origin_choice": 2, "cell": {"a": 4.362, "c": 10.568}, "sites": [["Ba", "2c", 0.25, 0.25, 0.2421], ["Ir", "2a", 0.75, 0.25, 0], ["Ir", "2c", 0.25, 0.25, 0.6241], ["Al", "2b", 0.75, 0.25, 0.5], ["Al", "2c", 0.25, 0.25, 0.8874]], "relaxed_in": "r²SCAN", "before_relaxation": {"source": "a guess, made by putting other elements into a known structure and scaling its cell", "space_group": "P4/nmm", "origin_choice": 2, "cell": {"a": 4.426, "c": 10.514}, "sites": [["Ba", "2c", 0.25, 0.25, 0.2379], ["Ir", "2a", 0.75, 0.25, 0], ["Ir", "2c", 0.25, 0.25, 0.6305], ["Al", "2b", 0.75, 0.25, 0.5], ["Al", "2c", 0.25, 0.25, 0.8769]]}}, "values": {"formation_energy_eV_per_atom": -0.664, "energy_above_hull_meV_per_atom": 166, "cohesive_energy_eV_per_atom": 5.36, "band_gap_eV": 0.0, "states_at_fermi_level_per_eV_per_atom": 0.43, "unenhanced_sommerfeld_coefficient_mJ_per_K2_per_mol_of_atoms": 1.01, "density_g_per_cm3": 9.51, "volume_Å3_per_atom": 20.11, "magnetic_order": "none", "formation_energy_with_spin_orbit_eV_per_atom": -0.639, "band_gap_with_spin_orbit_eV": 0.0, "states_at_fermi_level_with_spin_orbit_per_eV_per_atom": 0.34, "dimensions_of_bonding": 3, "is_polar": false, "nearest_neighbours_Å": {"Ir–Al": 2.48, "Ba–Ir": 3.36}, "neighbours": {"Ba": "8 Ir (4 at 3.36 and 4 at 3.39 Å) and 8 Al (4 at 3.37 and 4 at 3.49 Å)", "Ir1": "4 Al at 2.48 Å, 4 Ir at 3.08 Å and 4 Ba at 3.36 Å", "Ir2": "5 Al (4 at 2.55 and 1 at 2.78 Å) and 4 Ba at 3.39 Å", "Al1": "4 Ir at 2.55 Å, 4 Al at 3.08 Å and 4 Ba at 3.49 Å", "Al2": "5 Ir (4 at 2.48 and 1 at 2.78 Å) and 4 Ba at 3.37 Å"}, "lowest_mixture_of_other_formulas": [{"formula": "IrAl", "space_group": "Pm-3m", "share_of_atoms": 0.8, "formation_energy_eV_per_atom": -1.037, "structure_is_from": "the Materials Project"}, {"formula": "Ba", "share_of_atoms": 0.2}], "energy_above_that_mixture_meV_per_atom": 166}, "notes_on_the_results": {"notes": ["No lower state came from starting with parallel spins."]}, "run_times": {"relaxation_and_ground_state": ["The learned potential PET-MAD, first guess at the structure, which DFT may not use (10 atoms): 14 s on 4 vCPUs (AMD EPYC).", "Our DFT code, r²SCAN single point, 5 runs (10 atoms): from 8 s (192 k-points, light settings) to 17 s (432 k-points) on 4 vCPUs (AMD EPYC), summing to 65 s.", "Our DFT code, r²SCAN relaxation (10 atoms, 196 k-points, 6 steps): 9 s on 16 vCPUs (AMD EPYC).", "Our DFT code, r²SCAN single point with band energies (10 atoms, 256 k-points, bands at 115 k-points): 9 s on 16 vCPUs (AMD EPYC).", "Our DFT code, r²SCAN single point with density of states (10 atoms, 147 k-points, 1,176-point k-mesh for the density of states): 8 s on 16 vCPUs (AMD EPYC).", "Our DFT code, r²SCAN+SOC single point with density of states (10 atoms, 147 k-points, 1,176-point k-mesh for the density of states): 27 s on 16 vCPUs (AMD EPYC).", "Together these used 19 vCPU-minutes."]}}